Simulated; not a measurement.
{"formula": "Au", "space_group": "I4/mmm", "property": "relaxed structure and formation energy", "method": {"name": "r²SCAN", "program": "dft", "known_error": "On elements in our tests, it missed measured volumes by 1.5% on average. Its competing phases and elements may have used any of our builds. Put on one zero, their energies agreed within 0.13 meV per atom in nine of ten, but about one magnetic run in fifty ended in another state."}, "notes": ["A learned potential took the relaxation's first steps, and DFT finished it. No distortion of lower symmetry was looked for, except any that an order of spins or orbitals brings, so the crystal may be unstable against one.", "The values with spin–orbit coupling rest on a further run, with no atom moved. All the others leave it out.", "The hull is built from a list of measured and predicted phases of these elements, in the same method. Most of those were relaxed by a learned potential and then loosely by DFT, which in a few left the potential's cell as it was.", "In our tests the cohesive energies of 22 transition metals missed by 0.4 eV per atom on average, and a compound carries its elements' errors in proportion.", "The states at the Fermi level are averaged over about 0.1 eV.", "The formation energy is relative to fcc Au."], "caution": "Some of these results are doubtful; see the notes after them.", "structure": {"cell": {"a": 3.505, "c": 2.885}, "sites": [["Au", "2a", 0, 0, 0]], "relaxed_in": "r²SCAN", "before_relaxation": {"source": "a calculated one from the Open Quantum Materials Database", "space_group": "I4/mmm", "cell": {"a": 3.457, "c": 2.976}, "sites": [["Au", "2a", 0, 0, 0]]}}, "values": {"formation_energy_eV_per_atom": 0.009, "energy_above_hull_meV_per_atom": 9, "cohesive_energy_eV_per_atom": 3.41, "band_gap_eV": 0.0, "states_at_fermi_level_per_eV_per_atom": 0.27, "unenhanced_sommerfeld_coefficient_mJ_per_K2_per_mol_of_atoms": 0.63, "density_g_per_cm3": 18.45, "volume_Å3_per_atom": 17.73, "magnetic_order": "none", "formation_energy_with_spin_orbit_eV_per_atom": 0.01, "band_gap_with_spin_orbit_eV": 0.0, "states_at_fermi_level_with_spin_orbit_per_eV_per_atom": 0.29, "dimensions_of_bonding": 3, "is_polar": false, "nearest_neighbours_Å": {"Au–Au": 2.87}, "neighbours": {"Au": "10 Au (8 at 2.87 and 2 at 2.88 Å)"}}, "measured": ["Measured on Au (Fm-3m): Sommerfeld coefficient 0.729 mJ/(K²·mol of atoms) (low-temperature specific heat).", "Measured on Au (Fm-3m): Sommerfeld coefficient 0.699 mJ/(K²·mol of atoms) (low-temperature calorimetry).", "Measured on Au (Fm-3m): Sommerfeld coefficient 0.69 mJ/(K² mol of atoms) (from the low-temperature heat capacity).", "Measured on Au (Fm-3m): band gap 0 eV (a metal, no gap).", "Measured on Au (Fm-3m): cohesive energy 364.7 kJ/mol, or 3.78 eV per atom.", "Measured on Au (Fm-3m): cohesive energy 88 kcal/mol, or 3.82 eV per atom (sublimation enthalpy).", "Measured on Au (Fm-3m): cohesive energy 364.7 kJ/mol.", "Measured on Au (native gold, Fm-3m): density 19.3 g/cm³.", "Measured on Au (fc cubic, Fm-3m): density 19.3 g/cm³ (293 K).", "Measured on Au (Fm-3m): volume 16.88 Å³/atom (293 K, diffraction).", "Measured on Au (Fm-3m): volume 16.96 Å³/atom (diffraction)."], "notes_on_the_results": {"notes": ["In a separate calculation of its elastic constants at 0 K, a strain lowered the structure's energy, so it came out mechanically unstable. These values are for it undistorted.", "Another structure of this formula, one from the Materials Project in space group Fm-3m, lies 9 meV per atom below the crystal. That structure has a formation energy of −0.001 eV per atom and 17.6 Å³ per atom, and is listed with 2 atoms in its primitive cell. On its own mesh of k-points, that structure's gap is zero in r²SCAN.", "No lower state came from starting with parallel spins."]}, "run_times": {"relaxation_and_ground_state": ["The learned potential PET-MAD, first guess at the structure, which DFT may not use (1 atom): 13 s on 4 vCPUs (AMD EPYC).", "r²SCAN single point, 3 runs (1 atom): from 4 s (8×8×8 k-mesh, spin-polarised) to 6 s (2,916 k-points, spin-polarised, light settings) on 4 vCPUs (AMD EPYC), summing to 15 s.", "r²SCAN relaxation, 2 runs (1 atom): 9 s (17×17×17 k-mesh, 5 steps) and 15 s (23×23×23 k-mesh, 4 steps) on 4 vCPUs (AMD EPYC).", "r²SCAN single point with band energies (1 atom, 14×14×14 k-mesh, bands at 956 k-points): 7 s on 4 vCPUs (AMD EPYC).", "r²SCAN single point with density of states (1 atom, 20×20×20 k-mesh): 10 s on 4 vCPUs (AMD EPYC).", "r²SCAN+SOC single point with density of states (1 atom, 20×20×20 k-mesh): 16 s on 4 vCPUs (AMD EPYC).", "Together these used 5.7 vCPU-minutes."]}}